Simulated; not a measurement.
{"molecule": "PtBr2", "what": "How platinum dibromide ionises, takes up an electron and breaks into ions, in the gas", "formula": "Br2Pt", "about": "Each species is calculated as one molecule in vacuum, in its lowest form found. Molecules are chosen to fill series, and some have never been made.", "series": ["The ions of MBr2, in the gas", "The ions of PtX2, in the gas", "The ions of PtBrₙ, in the gas", "The ions of PtBr2(CO)ₙ, in the gas", "Ions by the loss of Br from MBr2, in the gas", "Ions by the loss of X from PtX2, in the gas", "Ions by the loss of Br from PtBrₙ, in the gas", "Ions by the loss of Br from PtBr2(CO)ₙ, in the gas"], "method": {"program": "PySCF 2.15.1, with density fitting. Our own code converges most of its orbitals, by direct minimisation, moves the atoms, and does some of its sums in a faster order.", "structures": "Relaxed in ωB97X-D3(BJ) and def2-TZVP (def2-SVP on C and H past 12 atoms), with core potentials beyond Kr, and with diffuse s and p functions for an anion. Differences of its forces gave the harmonic vibrations. Hirshfeld's charges and spins rest on spherical, spin-restricted Hartree–Fock atoms in their ground configurations, with fractional fillings.", "search": "A neutral's shapes, conformers and spins were searched with the learned potential OrbMol-v2, and then with DFT. Each ion was relaxed in its likely spins, first in def2-SVP, from the neutral's structure, from forms that the potential proposed and, with up to 8 atoms, from stretched and bent ones. It's the lowest form that any start reached, even if its bonds changed. Other isomers weren't searched for, and may lie lower.", "energies": "Differences of single points on those structures, with all electrons and scalar relativity (X2C), in x2c-TZVPPall with diffuse s, p and d functions (on H, x2c-TZVPall with a diffuse s). Each electronic state is the lowest found in ωB97X-D3(BJ), and the other methods start from it. Open shells are unrestricted, and so is a singlet where that was found to lower it. The main method is ωB97M-V, whose VV10 term is added after convergence, and B2GP-PLYP is a double hybrid. Each species has the spin that is lowest in ωB97M-V, unless all three other functionals put another lower. PBE0, and r²SCAN more so, tend to spread a hole or an extra electron too widely, which makes such ions too stable. An anion counts only if it holds its electron, in ωB97M-V and at its own structure, since the energy of one that doesn't depends on the basis.", "CCSD(T)": "On BHandHLYP's determinant of the same state, in x2c-QZVPPall with diffuse s to f functions (on H, x2c-TZVPPall with diffuse s and p). The empty orbitals are cut to the natural ones with fillings over about 10⁻⁴, and MP2 adds the rest. The valence is correlated, with the outer core of groups 1 to 12 and the filled d shell of groups 13 and 14. It isn't extrapolated to a complete basis.", "shared_terms": "Every method's value includes the same spin–orbit shift, from two-component X2C with Boettger's screening, in a split-valence basis, with 30% exact and 70% non-collinear Slater exchange, whose spin part is scaled where a transition metal's spin would otherwise change. In tests that scaling itself lowered a state by up to 0.14 eV (2% of an ionisation energy), and which states had it isn't recorded. The shift can also miss much of a degenerate level's lowering, which matters most in small radicals of heavy metals. Adiabatic values and thresholds are for 0 K, with the same unscaled zero-point energies. Vertical ones have none. An affinity is positive where the anion lies below the neutral.", "neutrals_whose_search_was_refined_in_PBE0-D3(BJ)_in_dft": ["PtBr2", "PtBr"]}, "checks_against_measurements": ["On 24 measured vertical ionisation energies of transition metals' compounds (d⁰ and d¹⁰ halides and oxides, metallocenes and two carbonyls), ωB97M-V is off by a mean of 0.22 eV (2.3%), which passes the limit of 5% that was set beforehand, as do its trends. It had no case like this one, so this counts as unchecked.", "On 23 measured adiabatic ionisation energies of transition metals' compounds (small oxides, carbonyls, Cp compounds and three monofluorides), ωB97M-V is off by a mean of 0.22 eV (2.9%), which passes the limit of 5% that was set beforehand, as do its trends. It had no case like this one, so this counts as unchecked.", "On 36 measured adiabatic electron affinities of transition metals' compounds (mostly oxides and carbonyls, with only two halides), ωB97M-V is off by a mean of 0.20 eV (9.8%), which passes the limit of 12% that was set beforehand, as do its trends. It had no case like this one, so this counts as unchecked.", "On 14 measured vertical detachment energies (two thirds of them of metal halides' closed-shell anions), ωB97M-V is off by a mean of 0.13 eV (2.7%), but that is too few to judge. It gave no value for 1 more. Its mean signed error is -2.0%, and its largest is 0.22 eV. Its differences between related molecules are 17% off, and 5 of the 5 that are clearly not zero have the right sign. The other methods' mean errors are PBE0-D3(BJ) 11.1% on 14, r²SCAN-D4 15.0% on 14, B2GP-PLYP-D3(BJ) 5.4% on 14, CCSD(T) 1.2% on 14.", "On 16 measured thresholds of dissociative ionisation (of halomethanes, three hydrides and three carbonyls), ωB97M-V is off by a mean of 0.25 eV (2.1%), which passes the limit of 3% that was set beforehand, as do its trends. It had no case like this one, so this counts as unchecked.", "Vertical affinities and the other thresholds have no check of their own."], "check_of_the_search": "120 of these molecules, of up to 25 atoms, were drawn at random and calculated again from other starts, with twice the search. Of 63 main-group ones, 59 kept their ionisation energies and adiabatic affinity within 0.05 eV (about 0.5% of an ionisation energy), and in 1 a value changed by over 0.2 eV or only one search found the ion. Of 57 with a transition metal, 54 kept their ionisation energies and adiabatic affinity within 0.05 eV (about 0.5% of an ionisation energy), and in none a value changed by over 0.2 eV or only one search found the ion.", "check_in_a_second_code": "Psi4 1.11 repeated ωB97M-V's single points for 56 small molecules drawn at random, from its own first guess and with no search for the electronic state. Of 99 adiabatic ionisation energies and affinities, 88 agree within 0.02 eV (about 0.2% of an ionisation energy, or 1% of an affinity), and 9 differ by over 0.1 eV. In 8 of those Psi4's total energies are the higher, as they would be if it stopped in a higher state. The median difference is 0.3 meV. ", "doubts": ["Some of these results are doubtful; see the notes after them."], "ionisation": {"vertical_ionisation_energy": {"eV": {"ωB97M-V": 10.1, "PBE0-D3(BJ)": 9.9, "r²SCAN-D4": 9.95, "B2GP-PLYP-D3(BJ)": 10.09, "CCSD(T)": 10.13}, "agreement": "They agree on its sign, and span 0.23 eV (2% of ωB97M-V's).", "of_which_eV": {"spin–orbit": -0.02}}, "adiabatic_ionisation_energy": {"eV": {"ωB97M-V": 10.1, "PBE0-D3(BJ)": 10.02, "r²SCAN-D4": 10.03, "B2GP-PLYP-D3(BJ)": 9.88, "CCSD(T)": 10.05}, "agreement": "They agree on its sign, and span 0.22 eV (2% of ωB97M-V's).", "of_which_eV": {"zero-point": 0.0, "spin–orbit": 0.01}}, "the_ion's_relaxation_from_the_neutral's_structure_in_ωB97M-V_eV": -0.03, "the_orbital_that_is_emptied_in_ωB97M-V": {"percent_on": {"Pt 5d": 55, "Pt 6s": 32, "Br 4p": 12}, "rms_radius_Å": 1.4, "without_that_electron_it_is_a": "quartet"}}, "attachment": {"vertical_electron_affinity": {"eV": {"ωB97M-V": 3.53, "PBE0-D3(BJ)": 3.33, "r²SCAN-D4": 3.14, "B2GP-PLYP-D3(BJ)": 3.47, "CCSD(T)": 3.5}, "agreement": "They agree on its sign, and span 0.39 eV (11% of ωB97M-V's).", "of_which_eV": {"spin–orbit": 0.03}}, "adiabatic_electron_affinity": {"eV": {"ωB97M-V": 3.68, "PBE0-D3(BJ)": 3.42, "r²SCAN-D4": 3.23, "B2GP-PLYP-D3(BJ)": 3.57, "CCSD(T)": 3.62}, "agreement": "They agree on its sign, and span 0.45 eV (12% of ωB97M-V's).", "of_which_eV": {"zero-point": 0.01, "spin–orbit": 0.05}}, "anion's_vertical_detachment_energy": {"eV": {"ωB97M-V": 3.8, "PBE0-D3(BJ)": 3.56, "r²SCAN-D4": 3.36, "B2GP-PLYP-D3(BJ)": 3.75, "CCSD(T)": 3.75}, "agreement": "They agree on its sign, and span 0.44 eV (12% of ωB97M-V's).", "of_which_eV": {"spin–orbit": 0.01}}, "the_ion's_relaxation_from_the_neutral's_structure_in_ωB97M-V_eV": -0.12, "the_extra_electron's_orbital_in_the_relaxed_anion_in_ωB97M-V": {"percent_on": {"Pt 5d": 67, "Br 4p": 32}, "rms_radius_Å": 1.8, "without_that_electron_it_is_a": "triplet"}}, "breaking": {"a_threshold_is": "The least energy that an electron has to bring, for two parts at rest in their lowest forms. An ion can appear later than that, since no barrier or rate of breaking is calculated, and attachment happens only at the molecule's resonances, which aren't calculated either. A negative threshold means that the step gives out energy. To break a bond into neutrals or an ion pair, an electron usually has to excite the molecule first, which can take several eV more than the energy given. Only the breaks that are listed were calculated, and another, such as one within a ligand or the loss of H2 or HX, may need less.", "breaks": [{"parts": [{"species": "PtBr", "name": "platinum monobromide", "spins": {"PtBr": "doublet", "PtBr⁺": "triplet", "PtBr⁻": "singlet"}, "in_ωB97M-V_eV": {"adiabatic ionisation energy": 9.34, "adiabatic electron affinity": 2.04}}, {"species": "Br", "name": "bromine atom", "spins": {"Br": "doublet", "Br⁺": "triplet", "Br⁻": "singlet"}, "in_ωB97M-V_eV": {"adiabatic ionisation energy": 11.71, "adiabatic electron affinity": 3.23}}], "thresholds": [{"bond dissociation energy at 0 K": "PtBr2 → PtBr + Br", "eV": {"ωB97M-V": 2.75, "PBE0-D3(BJ)": 3.19, "r²SCAN-D4": 3.69, "B2GP-PLYP-D3(BJ)": 3.06, "CCSD(T)": 3.09}, "agreement": "They agree on its sign, and span 0.94 eV (34% of ωB97M-V's).", "of_which_eV": {"zero-point": -0.02, "spin–orbit": -0.2}}, {"dissociative ionisation": "e⁻ + PtBr2 → PtBr⁺ + Br + 2 e⁻", "eV": {"ωB97M-V": 12.09, "PBE0-D3(BJ)": 12.44, "r²SCAN-D4": 12.8, "B2GP-PLYP-D3(BJ)": 12.37, "CCSD(T)": 12.4}, "agreement": "They agree on its sign, and span 0.71 eV (6% of ωB97M-V's).", "of_which_eV": {"zero-point": -0.02, "spin–orbit": -0.25}, "dissociation_energy_of_PtBr2⁺_into_these_in_ωB97M-V_eV": 1.99}, {"dissociative ionisation": "e⁻ + PtBr2 → PtBr + Br⁺ + 2 e⁻", "eV": {"ωB97M-V": 14.46, "PBE0-D3(BJ)": 14.94, "r²SCAN-D4": 15.5, "B2GP-PLYP-D3(BJ)": 14.73, "CCSD(T)": 14.76}, "agreement": "They agree on its sign, and span 1.04 eV (7% of ωB97M-V's).", "of_which_eV": {"zero-point": -0.02, "spin–orbit": -0.25}, "dissociation_energy_of_PtBr2⁺_into_these_in_ωB97M-V_eV": 4.36}, {"dissociative attachment": "e⁻ + PtBr2 → PtBr⁻ + Br", "eV": {"ωB97M-V": 0.72, "PBE0-D3(BJ)": 1.03, "r²SCAN-D4": 1.34, "B2GP-PLYP-D3(BJ)": 0.69, "CCSD(T)": 0.67}, "agreement": "They agree on its sign, and span 0.67 eV (93% of ωB97M-V's).", "of_which_eV": {"zero-point": -0.03, "spin–orbit": 0.14}, "dissociation_energy_of_PtBr2⁻_into_these_in_ωB97M-V_eV": 4.39}, {"dissociative attachment": "e⁻ + PtBr2 → PtBr + Br⁻", "eV": {"ωB97M-V": -0.48, "PBE0-D3(BJ)": -0.07, "r²SCAN-D4": 0.36, "B2GP-PLYP-D3(BJ)": -0.18, "CCSD(T)": -0.18}, "agreement": "They disagree on its sign, and span 0.84 eV (175% of ωB97M-V's).", "of_which_eV": {"zero-point": -0.02, "spin–orbit": -0.04}, "dissociation_energy_of_PtBr2⁻_into_these_in_ωB97M-V_eV": 3.2}, {"ion pair": "e⁻ + PtBr2 → PtBr⁺ + Br⁻ + e⁻", "eV": {"ωB97M-V": 8.86, "PBE0-D3(BJ)": 9.17, "r²SCAN-D4": 9.47, "B2GP-PLYP-D3(BJ)": 9.14, "CCSD(T)": 9.14}, "agreement": "They agree on its sign, and span 0.61 eV (7% of ωB97M-V's).", "of_which_eV": {"zero-point": -0.02, "spin–orbit": -0.1}}]}], "notes": ["In ωB97M-V the lowest dissociative ionisation here is e⁻ + PtBr2 → PtBr⁺ + Br + 2 e⁻, at 12.09 eV. It's the lowest in the other methods too.", "In ωB97M-V the lowest dissociative attachment here is e⁻ + PtBr2 → PtBr + Br⁻, at -0.48 eV. It's the lowest in the other methods too."]}, "structures": [{"species": "PtBr2", "spin": "triplet", "⟨S²⟩_in_ωB97M-V": 2.01, "spins_relaxed": ["singlet", "triplet"], "electronic_energies_of_other_low_spins_over_this_one_eV": {"singlet": {"ωB97M-V": 0.26, "PBE0-D3(BJ)": 0.24, "r²SCAN-D4": 0.22, "B2GP-PLYP-D3(BJ)": 0.24, "note": "This is a mixture of spins (⟨S²⟩ is 1.01 in ωB97M-V), so the pure singlet's gap may differ much. It's probably about twice as large."}}, "in_ωB97X-D3(BJ)": {"parts": [{"part": "Pt", "count": 1, "Hirshfeld_charge_e": 0.21, "Hirshfeld_spin": 1.23}, {"part": "Br", "count": 2, "distances_Å": {"Pt–Br": 2.287}, "Hirshfeld_charge_e": -0.11, "Hirshfeld_spin": 0.39}], "angles_degrees": {"Br–Pt–Br": [180]}, "zero_point_energy_eV": 0.041, "harmonic_wavenumbers_cm⁻¹": "46 46 259 317", "atoms_Å": "Pt 0.000 0.000 0.000; Br 2.144 -0.176 0.774; Br -2.144 0.176 -0.774"}}, {"species": "PtBr2⁺", "spin": "doublet", "⟨S²⟩_in_ωB97M-V": 0.76, "spins_relaxed": ["doublet", "quartet"], "electronic_energies_of_other_low_spins_over_this_one_eV": {"quartet": {"ωB97M-V": 0.02, "PBE0-D3(BJ)": -0.1, "r²SCAN-D4": -0.05, "B2GP-PLYP-D3(BJ)": 0.23}}, "starts_relaxed": {"by the learned potential": 36, "by DFT": 12}, "in_ωB97X-D3(BJ)": {"parts": [{"part": "Pt", "count": 1, "Hirshfeld_charge_e": 0.59, "Hirshfeld_spin": 0.48}, {"part": "Br", "count": 1, "distances_Å": {"Pt–Br": 2.262}, "Hirshfeld_charge_e": 0.14, "Hirshfeld_spin": 0.11}, {"part": "Br", "count": 1, "distances_Å": {"Pt–Br": 2.23}, "Hirshfeld_charge_e": 0.26, "Hirshfeld_spin": 0.41}], "angles_degrees": {"Br–Pt–Br": [102]}, "zero_point_energy_eV": 0.041, "harmonic_wavenumbers_cm⁻¹": "49 278 326", "atoms_Å": "Pt 0.000 0.000 0.000; Br 0.823 1.862 -0.985; Br 1.518 -1.526 -0.583"}}, {"species": "PtBr2⁻", "spin": "doublet", "⟨S²⟩_in_ωB97M-V": 0.75, "starts_relaxed": {"by the learned potential": 20, "by DFT": 6}, "in_ωB97X-D3(BJ)": {"parts": [{"part": "Pt", "count": 1, "Hirshfeld_charge_e": -0.12, "Hirshfeld_spin": 0.81}, {"part": "Br", "count": 2, "distances_Å": {"Pt–Br": 2.386}, "Hirshfeld_charge_e": -0.44, "Hirshfeld_spin": 0.09}], "angles_degrees": {"Br–Pt–Br": [180]}, "zero_point_energy_eV": 0.035, "harmonic_wavenumbers_cm⁻¹": "46 63 199 254", "atoms_Å": "Pt 0.000 0.000 0.000; Br 2.226 -0.160 0.846; Br -2.226 0.168 -0.844"}}], "notes_on_the_results": {"doubts": ["The methods disagree on the spin of PtBr2⁺: the quartet is lower in PBE0-D3(BJ) and r²SCAN-D4, by up to 0.10 eV. The relaxed PtBr2⁺ is taken as the doublet in every method."]}, "run_times": ["ωB97X-D3(BJ) relaxations of a neutral species, with its vibrations, and its single points in four functionals and with spin–orbit coupling, and its ions at that structure, its Hartree–Fock orbitals and its dipole in small fields, in PySCF, 3 runs (1 to 3 atoms): 18 to 760 s each on 4 vCPUs (AMD EPYC).", "CCSD(T) in a quadruple-zeta basis, in PySCF, 9 runs (2 to 3 atoms): 110 to 694 s each on 8 vCPUs (AMD EPYC, Intel Xeon).", "search over the ions' shapes, conformers and spins, with the learned potential OrbMol-v2 (3 atoms): 24 s on 4 vCPUs (AMD EPYC).", "ωB97X-D3(BJ) relaxations of a cation, with its vibrations, and its single points in four functionals and with spin–orbit coupling, in PySCF, 3 runs (1 to 3 atoms): 17 to 1,161 s each on 4 vCPUs (AMD EPYC).", "ωB97X-D3(BJ) relaxations of an anion, with its vibrations, and its single points in four functionals and with spin–orbit coupling, in PySCF, 3 runs (1 to 3 atoms): 22 to 1,094 s each on 4 vCPUs (AMD EPYC).", "CCSD(T) in a quadruple-zeta basis, in PySCF, 3 runs (1 atoms): 13 to 16 s each on 4 vCPUs (AMD EPYC)."]}